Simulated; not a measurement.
{"formula": "In4Se3", "space_group": "Pnnm", "property": "band gap under pressure", "method": {"name": "r²SCAN+rVV10, from cells of slightly less and more volume with the shape and atoms relaxed, at 0 K", "program": "dft", "known_error": "In our tests of r²SCAN on nine mostly stiff crystals without moments, the gap's dE/d ln V was on average 1.0 eV from the measured one and its dE/dP 7 meV per GPa, though a soft crystal's error per GPa can be many times that."}, "caution": "Some of these results are doubtful; see the notes after them.", "values": {"gap_slope_with_pressure_meV_per_GPa": null, "gap_slope_with_log_volume_eV": null, "least_direct_gap_slope_with_log_volume_eV": 1.58, "hydrostatic_bulk_modulus_GPa": 32.8}, "structure": {"cell": {"a": 12.369, "b": 15.302, "c": 4.099}, "sites": [["In", "4g", 0.0251, 0.1865, 0], ["In", "4g", 0.1048, 0.4253, 0], ["In", "4g", 0.1434, 0.0327, 0], ["In", "4g", 0.1607, 0.7099, 0], ["Se", "4g", 0.3432, 0.4241, 0], ["Se", "4g", 0.3484, 0.0957, 0], ["Se", "4g", 0.3609, 0.7704, 0]], "relaxed_in": "r²SCAN+rVV10", "starting_structure": "a calculated one from the Materials Project"}, "ground_state": {"method": "r²SCAN+rVV10", "program": "dft", "energy_above_hull_meV_per_atom": 9, "band_gap_eV": 0.41, "magnetic_order": "none"}, "notes_on_the_results": {"notes": ["With 2% less and more volume (steps of 0.02 in ln V), and the shape and atoms relaxed, the pressure changes by +0.70 and −0.61 GPa, which is a bulk modulus of 32.8 GPa. Each 1% of volume changes a by 0.28%, b by 0.60% and c by 0.11%.", "The r²SCAN+rVV10 gap changes by −35 meV when squeezed and by +43 meV when stretched. Those make no single slope. The squeezed side alone gives a dE/d ln V of 1.75 eV and the stretched side 2.17, and neither counts as a result.", "The least direct gap changes by −33 meV when squeezed and by +30 meV when stretched, so its dE/d ln V is 1.58 eV and its dE/dP is −48.3 meV per GPa.", "The remaining notes are on the crystal's structure and ground state.", "In r²SCAN+rVV10, a gap as narrow as this crystal's is often half the real one, or less."]}, "run_times": {"this_property": ["r²SCAN+rVV10 relaxation in a fixed cell, 6 runs (28 atoms, 60 k-points): from 43 s (4 steps) to 89 s (7 steps) on 16 vCPUs (AMD EPYC), summing to 6.0 min.", "r²SCAN+rVV10 single point with band energies, 3 runs (28 atoms, 32 k-points, bands at 23 k-points): 22 to 26 s each on 16 vCPUs (AMD EPYC), summing to 71 s.", "Together these used 1.9 vCPU-hours."]}}